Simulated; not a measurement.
{"title": "Diffusion of Pt through TaB₂, by Ta vacancies", "series": ["Guests in TaB₂, on the Ta site", "Pt in conducting borides, oxides and phosphides, on a metal's site"], "method": "Plane-wave PAW DFT in our DFT code, in a neutral periodic cell of the ideal crystal, of fixed size, at 0 K, with no zero-point energy or spin–orbit coupling. The learned potential PET-OMat-S 1.0 proposed starting structures, and gives none of the values. r²SCAN relaxed them with quicker settings: a 2×2×2 k-mesh, a smearing of 0.2 eV, coarser grids, larger cores for a host's late metals, and plane waves that fade out around 390 eV. r²SCAN's energies are single points at those structures, on a 6×6×5 mesh (interpolated from a coarser one) with that cutoff at 570 eV and a search for lower electronic and magnetic states, and are extrapolated from a smearing of 0.1 eV to none. PBEsol, RPBE and optB86b-vdW gave single points on the coarse mesh, with spin only where r²SCAN has moments and with those structures stretched to each one's own lattice, and take r²SCAN's correction for the mesh. Tantalum has 13 valence electrons.", "search": "The potential found 12 forms and tried 83 paths between them. r²SCAN then made 12 relaxations, screened the saddles that could matter by single points, and made 9 climbing-image elastic bands, from bent starts. No saddle's vibrations were calculated. The search allows one vacancy, within 5.6 Å of the guest, and at most one host atom on a wrong site, so it leaves out clusters of vacancies. This is diffusion through the perfect lattice, while in a real film grain boundaries are often much faster.", "definitions": "The migration barrier is the highest saddle of the lowest path found on which the guest can travel without end, over the defect's lowest form. The pair has to travel as a whole, so the vacancy must also get round the guest, or leave it and come back. A binding energy is positive where the two attract. The activation energies are the highest saddle over the lone guest on its site, with and without the cost of making the vacancy, and hold at low temperature while few guests are paired. But where a vacancy costs less than the binding energy, most guests on these sites are paired in equilibrium, so the one with equilibrium vacancies counts from the pair, and equals the migration barrier. Clusters aren't allowed for. A guest that prefers another sort of site has to pay that difference too. A removed host atom joins its own pure element (body-centred cubic Ta; α-rhombohedral B), so energies for different sites aren't for one equilibrium. A relaxation volume is by how much the defect would swell the crystal at a fixed shape (which the bulk modulus also assumes), and directions are on the conventional cell's three axes.", "known_errors": "Against measurements, the main method's activation energies with equilibrium vacancies, taken at a pure element's chemical potential or midway between the two and not at these records' narrower limits, were 51% off on average (2.25 eV, and at worst 101% too high, for Mo in MoSi₂) for 10 cases in TiC, ZrC, NbC, NiAl, MoSi₂, TiSi₂, CoSi₂ and TiN, and 9 were too high. That misses our mark for the values. The other functionals erred alike. The cell's size and the search's limits explain a part. The rest, which wasn't tested, is probably that real samples are off stoichiometry, and diffuse by clusters of defects or along boundaries. So diffusion in a real film may be many decades faster. The barrier wasn't checked apart from the other terms. In tests, a final mesh 1.6 times as dense moved 9 barriers by 0.01 eV on average (0.4% of their size, and 0.03 eV at most), and 21 vacancies' formation energies by 0.03 eV on average (1.4% of their size, and 0.13 eV at most). Cells of twice the size moved 14 barriers by 0.09 eV on average (3.0% of their size, and 0.39 eV at most), and 12 vacancies' formation energies by 0.07 eV on average (2.3% of their size, and 0.29 eV at most). VASP in our DFT code's place moved 7 barriers by 0.01 eV on average (0.3% of their size, and 0.02 eV at most), and 4 vacancies' formation energies by 0.01 eV on average (0.3% of their size, and 0.02 eV at most). The search can miss a lower path or form. Of 53 routes that a test searched again, twice as hard and with other potentials, 4 ended with a saddle or a resting form over 0.1 eV lower, and 2 with one that much higher, by up to 23% of the barrier. Binding energies are less sure in proportion. The denser mesh moved 7 of them by 0.03 eV on average (9% of their size, and 0.06 eV at most), and the larger cells moved 10 by 0.04 eV (10%, and 0.14 eV at most).", "host": {"name": "TaB₂", "structure": "AlB₂ type", "space_group": "P6/mmm (191)", "r²SCAN lattice constants, Å": [3.09, 3.09, 3.304], "r²SCAN bulk modulus, GPa": 315, "supercell": "192 sites, at least 12.36 Å from their images", "formation energy, eV per atom": {"r²SCAN": -0.68, "PBEsol": -0.71, "RPBE": -0.63, "optB86b-vdW": -0.66}, "r²SCAN mean Bader charges, e": {"Ta": 1.53, "B": -0.77}}, "values": {"migration barrier, eV": {"r²SCAN": 5.18, "PBEsol": 5.32, "RPBE": 4.9, "optB86b-vdW": 5.0}, "vacancy's formation energy, eV": {"against pure Ta": {"r²SCAN": 0.18, "PBEsol": 0.76, "RPBE": 0.18, "optB86b-vdW": 0.42}}, "binding energy of the lowest pair, eV": {"r²SCAN": 0.56, "PBEsol": 0.48, "RPBE": 0.51, "optB86b-vdW": 0.51}, "activation energy at a fixed concentration of vacancies, eV": {"r²SCAN": 4.61, "PBEsol": 4.84, "RPBE": 4.39, "optB86b-vdW": 4.49}, "r²SCAN binding energy of a pair 5.35 Å apart, partly with the quicker settings, eV": -0.03, "the path's highest hop that moves the guest": {"in which": "an atom of Ta moves 3.1 Å", "its top over the lowest pair, eV": {"r²SCAN": 5.18, "PBEsol": 5.32, "RPBE": 4.9, "optB86b-vdW": 5.0}}, "directions": "That barrier is for travel within the (0 0 1) plane or any equivalent. A vacancy that goes further than 5.6 Å from the guest wasn't tried, and might open more directions at that barrier.", "migration barrier in all three dimensions (an upper bound), eV": {"r²SCAN": 7.58, "PBEsol": 7.95, "RPBE": 7.19, "optB86b-vdW": 7.51}, "agreement": "r²SCAN, PBEsol, RPBE and optB86b-vdW put the migration barrier from 4.90 to 5.32 eV, a spread of 8% of r²SCAN's value."}, "rates": {"about": "Each is log₁₀ of a rate in s⁻¹, as ν exp(−E/kT) with that functional's energy. ν is 3.8 THz, the frequency in a sine-shaped well of the limiting hop's r²SCAN height, length and mass. That leaves out the entropy and the number of equivalent hops, which can add two or more decades, and an error of 0.1 eV is 0.75 decades at 400 °C.", "one pair's passages over the highest saddle": {"100 °C": {"r²SCAN": -57.4, "PBEsol": -59.2, "RPBE": -53.6, "optB86b-vdW": -55.0}, "400 °C": {"r²SCAN": -26.2, "PBEsol": -27.2, "RPBE": -24.1, "optB86b-vdW": -24.9}, "800 °C": {"r²SCAN": -11.7, "PBEsol": -12.4, "RPBE": -10.4, "optB86b-vdW": -10.9}}}, "the lowest form, in r²SCAN": {"form": "The guest lies off the sites, 0.95 Å from the nearest. Empty sites: Ta (1.0 Å from the guest), Ta (2.1 Å from the guest).", "guest's nearest atoms' distances, Å": {"B": [2.08, 2.08, 2.09, 2.09, 2.59, 2.59, 2.59, 2.59]}, "guest's Bader charge, e": -0.48, "guest's Bader volume, Å³": 17.0, "guest's moment, μB": 0.0, "relaxation volume, Å³": 0.5, "atoms around the guest (x y z from it, Å)": "B 1.12 -0.10 -1.76; B 1.12 -0.10 1.76; B -0.48 -1.02 -1.75; B -0.48 -1.02 1.75; B 1.04 1.70 -1.65; B 1.04 1.70 1.65; B -2.00 -0.05 -1.65; B -2.00 -0.05 1.65; Ta 2.64 0.82 0.00; Ta -2.03 -1.89 0.00; B -0.49 2.59 -1.63; B -0.49 2.59 1.63; B -2.01 1.71 1.64; B -2.01 1.71 -1.64; B 2.61 -0.98 -1.64; B 2.61 -0.98 1.65; B -0.47 -2.76 -1.64; B -0.46 -2.76 1.65; Ta -0.49 0.84 -3.36; Ta -0.49 0.84 3.36"}, "the highest saddle, in r²SCAN": {"on a hop in which": "an atom of Ta moves 3.1 Å", "that atom's nearest atoms' distances, Å": {"B": [2.08, 2.08, 2.32, 2.32, 2.39, 2.39, 2.53, 2.53]}, "guest's nearest atoms' distances, Å": {"B": [2.12, 2.13, 2.28, 2.28, 2.32, 2.32, 2.74, 2.74], "Ta": [2.65, 2.68, 2.71]}, "guest's Bader charge, e": -0.66, "guest's Bader volume, Å³": 15.2, "guest's moment, μB": 0.0, "relaxation volume, Å³": 6.9, "atoms around the guest (x y z from it, Å)": "B -0.04 1.13 -1.80; B -0.04 1.13 1.80; B 1.49 0.16 -1.72; B 1.49 0.16 1.72; B -1.56 0.15 -1.71; B -1.56 0.15 1.71; Ta 1.58 2.13 0.00; Ta -1.65 2.11 0.00; Ta -0.23 -2.70 0.00; B 1.42 -1.69 -1.63; B 1.42 -1.69 1.63; B -1.55 -1.67 -1.71; B -1.55 -1.67 1.71; Ta 2.98 -0.75 0.00; Ta -3.00 -0.79 0.00; B -0.03 -2.51 -2.06; B -0.03 -2.51 2.07; B -0.04 2.89 -1.67; B -0.04 2.89 1.67"}, "path": {"about": "Energies here are r²SCAN's with the quicker settings, over form A, which is the lowest with the final ones. These hops can be repeated without end, and each round advances the guest by 1.55 Å along [1 1 0] on average.", "forms": {"A": {"energy, eV": 0.0, "form": "The guest lies off the sites, 0.95 Å from the nearest. Empty sites: Ta (1.0 Å from the guest), Ta (2.1 Å from the guest)."}}, "hops": [{"from": "A", "to": "A", "in which": "an atom of Ta moves 3.1 Å", "top, eV": 5.14}, {"from": "A", "to": "A", "in which": "the guest moves 1.18 Å", "top, eV": 0.36}]}, "notes_on_the_results": {"doubts": ["In r²SCAN this ideal crystal would gain by forming vacancies at any chemical potentials, so a real one probably differs from it, and nothing is given for an equilibrium."]}, "run_times": ["r²SCAN relaxation of the perfect supercell, in our DFT code (192 atoms): 106 s on 16 vCPUs (AMD EPYC).", "r²SCAN single points at the full cutoff, on the fine mesh with a search for lower electronic states, and on the coarse mesh, in our DFT code, 7 runs (191 to 192 atoms): 41 to 57 s each on one H100.", "single points in PBEsol, RPBE, optB86b-vdW, in our DFT code, 4 runs (191 to 192 atoms): 11 to 36 s each on one H100.", "relaxations of a reference crystal or molecule in each functional, in our DFT code, 8 runs (1 to 36 atoms): 11 to 83 s each on 8 vCPUs (AMD EPYC, AMD EPYC 9755).", "a search for forms and paths with the learned potential PET-OMat-S 1.0, which only proposes structures (191 atoms): 1,867 s on 8 vCPUs (Intel Xeon).", "a stretch of the search for the lowest path, which is many r²SCAN relaxations and elastic bands, in our DFT code (191 atoms): 437 s on one H100.", "a search for single sites' forms with the learned potential PET-OMat-S 1.0, which only proposes structures, 2 runs (191 to 192 atoms): 101 to 785 s each on 4 vCPUs (AMD EPYC, Intel Xeon).", "r²SCAN relaxations of one site, in our DFT code, 2 runs (191 to 192 atoms): 107 to 267 s each on 8 vCPUs (AMD EPYC, AMD EPYC 9755)."]}